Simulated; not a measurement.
{"formula": "KNaTeF6", "space_group": "P312", "property": "relaxed structure and formation energy", "method": {"name": "r²SCAN", "program": "dft", "known_error": "On oxides and halides in our tests, it missed measured formation enthalpies by 0.07 eV per atom and volumes by 1% on average. Its competing phases and elements may have used any of our builds. Put on one zero, their energies agreed within 0.13 meV per atom in nine of ten, but about one magnetic run in fifty ended in another state."}, "notes": ["A learned potential took the relaxation's first steps, and DFT finished it. No distortion of lower symmetry was looked for, except any that an order of spins or orbitals brings, so the crystal may be unstable against one.", "The values with spin–orbit coupling rest on a further run, with no atom moved. All the others leave it out.", "The hull is built from a list of measured and predicted phases of these elements, in the same method. Most of those were relaxed by a learned potential and then loosely by DFT, which in a few left the potential's cell as it was.", "The formation energy is relative to bcc K, bcc Na, trigonal Te and F₂ molecules.", "Our list of phases has no other structure of this formula, so none was compared.", "The gap of a halide in r²SCAN is typically 25 to 35% too narrow, by our tests.", "With spin–orbit coupling a gap in r²SCAN is usually too narrow, so it needn't be nearer the real one than the gap without."], "values": {"formation_energy_eV_per_atom": -2.562, "energy_above_hull_meV_per_atom": 97, "cohesive_energy_eV_per_atom": 3.61, "band_gap_eV": 4.34, "gap_is_direct": false, "least_direct_gap_eV": 4.4, "density_g_per_cm3": 3.09, "volume_Å3_per_atom": 18.14, "magnetic_order": "none", "formation_energy_with_spin_orbit_eV_per_atom": -2.552, "band_gap_with_spin_orbit_eV": 4.21, "least_direct_gap_with_spin_orbit_eV": 4.27, "dimensions_of_bonding": 3, "is_polar": false, "nearest_neighbours_Å": {"Te–F": 2.08, "Na–F": 2.3, "K–F": 2.68}, "neighbours": {"K": "6 F at 2.68 Å [KF₆ octahedron, angles 87 to 95°]", "Na": "6 F at 2.30 Å [NaF₆ octahedron, angles 74 to 98°]", "Te": "6 F at 2.08 Å [TeF₆ octahedron, angles 83 to 93°]", "F": "1 Te at 2.08 Å, 1 Na at 2.30 Å and 1 K at 2.68 Å"}, "lowest_mixture_of_other_formulas": [{"formula": "KTeF5", "space_group": "Pbcm", "share_of_atoms": 0.778, "formation_energy_eV_per_atom": -2.576, "structure_is_from": "the Materials Project"}, {"formula": "NaF", "space_group": "Fm-3m", "share_of_atoms": 0.222, "formation_energy_eV_per_atom": -2.951, "structure_is_from": "the Materials Project"}], "energy_above_that_mixture_meV_per_atom": 97}, "structure": {"cell": {"a": 5.898, "c": 5.419}, "sites": [["K", "1a", 0, 0, 0], ["Na", "1d", "1/3", "2/3", 0.5], ["Te", "1f", "2/3", "1/3", 0.5], ["F", "6l", 0.381, 0.0277, 0.7097]], "relaxed_in": "r²SCAN", "before_relaxation": {"source": "a calculated one from the Alexandria database", "space_group": "P312", "cell": {"a": 5.996, "c": 5.465}, "sites": [["K", "1a", 0, 0, 0], ["Na", "1d", "1/3", "2/3", 0.5], ["Te", "1f", "2/3", "1/3", 0.5], ["F", "6l", 0.3835, 0.031, 0.71]]}}, "notes_on_the_results": {"notes": ["Through its 6 F, Na shares edges with 3 Te. Through its 6 F, Te shares edges with 3 Na. That count leaves out K.", "No moments survive from a start with parallel spins.", "The band gap is indirect, from a point near k = (0.32, 0.31, 0.04) to A. The least direct gap lies at A. Here k is in the reciprocal axes of the conventional cell."]}, "run_times": {"relaxation_and_ground_state": ["The learned potential PET-MAD, first guess at the structure, which DFT may not use (9 atoms): 9 s on 4 vCPUs (Intel Xeon).", "r²SCAN single point, 3 runs (9 atoms): from 6 s (4×4×4 k-mesh) to 15 s (7×7×7 k-mesh) on 4 vCPUs, summing to 32 s.", "r²SCAN relaxation (9 atoms, 80 k-points, 6 steps): 16 s on 4 vCPUs (AMD EPYC).", "r²SCAN single point with band energies, 3 runs (9 atoms, 80 k-points): from 4 s (bands at 12 k-points) to 19 s (bands at 68 k-points) on 4 vCPUs, summing to 34 s.", "r²SCAN+SOC single point with band energies (9 atoms, 4×4×4 k-mesh, bands at 11 k-points): 9 s on 4 vCPUs (AMD EPYC).", "r²SCAN+SOC single point with band energies (9 atoms, 4×4×4 k-mesh, with a search for the band edges over many further k-points): 15 s on 16 vCPUs (Intel Xeon).", "Together these used 11 vCPU-minutes."]}}